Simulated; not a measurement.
{"formula": "LaMgPd", "space_group": "P-62m", "property": "surface energy and work function", "of": {"face": "(1 1 -2 0)", "terminations": ["half a plane of Mg, with 2 Mg at 1.17 Å beneath it as cut", "half a plane of Mg, with 2 La at 0.18 Å beneath it as cut"]}, "method": {"name": "r²SCAN on a slab", "program": "dft", "known_error": "In our r²SCAN tests, work functions were 0.2 eV too low on average and up to 0.7 (37 faces of 16 crystals), and five elements' mean surface energies within 21% of measurement; compounds' are untested."}, "notes": ["The surface stress is rough: in our test on one face of a metal, it went from 0.8 to 1.9 N/m with the mesh and the thickness.", "The cut leaves half of one plane on each side, and a face that ends in a whole plane can have very different values.", "The cut breaks 19.7 La–Mg (3.41 to 3.50 Å), 9.0 La–Pd (3.12 to 3.25 Å), 7.2 La–La (4.04 Å), 7.2 Mg–Pd (2.75 to 3.05 Å) and 1.8 Mg–Mg (3.13 Å) bonds per nm², for the two new faces together.", "The slab's two sides differ, so its energy and stress are their means, and any pair of numbers is in the order of the terminations.", "The slab is bare and stoichiometric. A learned potential (PET-OMat) chose its cut and starting positions, from which r²SCAN relaxed it, with its middle held. A reconstruction may have been missed, and no other thickness was tried."], "caution": "Some of these results are doubtful; see the notes after them.", "values": {"mean_surface_energy_J_per_m2": 0.98, "work_function_eV": [3.28, 2.63], "mean_tensile_surface_stress_averaged_over_directions_N_per_m": 1.1, "outer_atoms_move_out_from_slab_middle_A": [{"Mg": 0.11}, {"Mg": -0.08}]}, "structure": {"cell": {"a": 7.764, "c": 4.145}, "sites": [["La", "3f", 0.4181, 0, 0], ["Mg", "3g", 0.7673, 0, 0.5], ["Pd", "1a", 0, 0, 0], ["Pd", "2d", "1/3", "2/3", 0.5]], "relaxed_in": "r²SCAN", "starting_structure": "a calculated one from the Materials Project", "slab": {"atoms": 54, "thickness_A": 11.6, "surface_cell": {"a": 4.14, "b": 26.9, "gamma": 90.0}}}, "ground_state": {"method": "r²SCAN", "program": "dft", "energy_above_hull_meV_per_atom": 0, "magnetic_order": "none"}, "notes_on_the_results": {"notes": ["Relaxing moves Mg atoms by up to 1.6 Å, so the values are of a face that has rearranged, and may no longer end as it was cut.", "Another cut of this face gives 0.92 J/m², as the mean of its two sides.", "The remaining notes are on the crystal's structure and ground state.", "An estimate puts this formula's other structure higher. It rests on a stored DFT result in the DFT code's r²SCAN+rVV10, shifted by a fit to the scale of the DFT code's r²SCAN. Only the shift depends on a structure that a learned potential relaxed."]}, "run_times": {"this_property": ["The learned potential PET-OMat, first guess at the structure, which DFT may not use (9 atoms): 9 s on 4 vCPUs (AMD EPYC).", "The learned potential PET-OMat, screening and relaxations of candidate slabs, 3 runs (at most 112 atoms): from 35 s (1 face) to 4.9 min (10 faces) on 16 vCPUs (AMD EPYC), summing to 6.7 min.", "r²SCAN relaxation in a fixed cell, 4 runs (cell with vacuum): from 39 s (27 atoms, 25 k-points, 4 steps) to 7.5 min (54 atoms, 18 k-points, 8 steps) on 16 vCPUs (AMD EPYC), summing to 9.5 min.", "r²SCAN single point, 5 runs: from 40 s (27 atoms, 49 k-points, cell with vacuum) to 4.9 min (54 atoms, 42 k-points, cell with vacuum) on 16 vCPUs (AMD EPYC), summing to 8.1 min.", "r²SCAN single point, 3 runs (9 atoms): from 37 s (784 k-points) to 2.4 min (1,190 k-points) on 4 vCPUs (AMD EPYC), summing to 5.1 min.", "Together these used 6.8 vCPU-hours.", "These runs were for 4 cuts of its faces together."]}}